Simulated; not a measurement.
{"material": "amorphous Al₅₆K₂₆Y₁₈ oxide", "family": "silicate glasses and oxynitrides", "design": {"base": "Al", "second": "Y", "second_percent": 18, "third": "K", "third_percent": 26, "fourth": null, "fourth_percent": 0, "nitrogen": 0}, "nominal_atomic_percent": {"Al": 25.0, "K": 11.61, "O": 55.36, "Y": 8.04}, "method": "One cell of this glass, which learned potentials quenched from the melt and DFT then relaxed. One cell's values scatter about the glass's. Springs kept the hot anions from pairing. So fast a quench leaves more disorder than a real glass has, and the composition may really crystallise or unmix. VASP then calculated the cells in r²SCAN+rVV10 at one k-point, without spin. A cell counts as relaxed if no force is over 0.15 eV/Å. A learned potential proposes how the ions follow a strain or a field, and directions in which it slides are pinned. That can leave one cell's modulus a fifth too high. The moduli are Voigt's averages, an upper bound. Neighbours are counted within 1.32 times the cation's usual distance to its three nearest anions, and their means are over the cations. The mean bond length averages each kind of bond's median. The formation energy is from the elements' crystals and molecules, whose runs had their own cutoff and k-meshes, with no correction. The electrons' responses are plain r²SCAN's. The spectrum is of independent electrons on a finer mesh, with the empty bands raised by HSE06's shift. Tauc's line is fitted where α is 30,000 to 200,000 per cm, and no gap is given where it ends well below the cells' lowest transitions. The index is at 633 nm, from ε∞ in a finite field, with that spectrum's dispersion.", "check_against_measurements": {"summary": "Against measurements on dense films and bulk glasses of oxides and oxynitrides, this method's mean error, and its root-mean-square error in a change, were: density 1% low and 5% (45 cases); Young's modulus 18% low and 21% (29 cases); index 1% high and 3% (34 cases); dielectric constant κ 3% low and 37% (76 cases); Tauc gap 13% low and 23% (31 cases, and 1 with no value). Over amorphous materials of all sorts, they were 1% high and 2% for 50 bond lengths, and 1% high and 13% for 53 coordination numbers. No formation energy or thermal conductivity was compared.", "properties": {"density": {"bar": "met", "least_change_taken_as_resolved": "12%"}, "Young's modulus": {"bar": "missed, with an error in a change of 21% (23% among films), against a bar of 11% and 64% for predicting no change", "least_change_taken_as_resolved": "26%"}, "refractive index": {"bar": "missed, with an error in a change of 4.1% among films, against a bar of 3.5% and 19% for predicting no change", "least_change_taken_as_resolved": "7%"}, "dielectric constant κ": {"bar": "missed, with an error in a change of 37% (45% among films), against a bar of 15% and 90% for predicting no change", "least_change_taken_as_resolved": "45%"}, "Tauc gap": {"bar": "missed, with an error in a change of 23%, against a bar of 9% and 39% for predicting no change", "least_change_taken_as_resolved": "26%"}, "mean bond length": {"bar": "missed, with an error in a change of 2.7% among films, against a bar of 2% and 22% for predicting no change", "least_change_taken_as_resolved": "4%"}, "mean coordination number": {"bar": "missed, with an error in a change of 13% (15% among films), against a bar of 10% and 69% for predicting no change", "least_change_taken_as_resolved": "17%"}}}, "atoms_in_the_cell": {"Al": 25, "K": 11, "O": 55, "Y": 8}, "density_g_per_cm3": 3.032, "youngs_modulus_gpa": 70.841, "mean_coordination": 5.159, "mean_bond_length_angstrom": 2.266, "formation_energy_ev_per_atom": -3.117, "static_dielectric_constant": 8.922, "refractive_index": 1.638, "tauc_gap_ev": 5.204, "bulk_modulus_gpa": 58.923, "shear_modulus_gpa": 27.254, "electronic_dielectric_constant": 2.634, "hse06_gap_between_levels_at_gamma_ev": 4.582, "failures": [], "structure_from_the_learned_potential": {"cubic_cell_side_angstrom": 11.407, "positions_angstrom": {"Al": [[11.235, 10.094, 5.065], [5.077, 4.769, 4.526], [5.944, 2.019, 4.015], [3.212, 4.914, 8.748], [9.003, 10.135, 9.65], [8.269, 11.061, 4.881], [0.724, 9.345, 2.311], [4.936, 7.204, 0.358], [5.57, 3.326, 7.124], [10.446, 8.377, 11.357], [0.4, 3.688, 7.69], [10.951, 4.255, 5.341], [7.742, 8.563, 4.446], [4.183, 0.223, 10.819], [2.11, 8.862, 6.867], [7.291, 9.158, 7.547], [6.67, 0.48, 8.905], [5.489, 4.185, 1.583], [5.469, 6.236, 7.155], [7.623, 8.189, 11.386], [3.837, 3.136, 11.271], [6.387, 7.029, 2.9], [3.166, 2.952, 3.16], [0.572, 7.38, 4.581], [6.033, 1.37, 0.839]], "K": [[8.693, 3.398, 2.207], [8.681, 2.367, 6.919], [7.083, 5.29, 9.932], [2.709, 1.391, 8.165], [10.968, 0.02, 7.986], [9.837, 6.65, 2.394], [2.159, 5.952, 1.049], [0.482, 1.754, 11.18], [11.199, 6.954, 8.667], [8.645, 6.352, 6.518], [4.898, 11.273, 6.019]], "O": [[1.025, 10.126, 6.319], [10.53, 9.079, 1.616], [1.88, 7.405, 5.781], [0.227, 5.677, 4.588], [4.735, 7.668, 2.102], [5.886, 0.636, 10.486], [5.901, 5.267, 3.082], [7.126, 0.293, 1.65], [6.127, 1.828, 7.833], [10.165, 1.229, 1.895], [10.358, 4.515, 7.005], [1.565, 5.002, 8.066], [6.476, 4.813, 7.42], [3.52, 7.708, 10.894], [4.129, 6.346, 8.28], [3.192, 4.413, 10.361], [5.792, 3.321, 5.278], [3.391, 4.338, 4.182], [8.185, 9.841, 11.186], [1.793, 10.159, 1.182], [10.633, 8.459, 4.852], [7.812, 9.629, 5.896], [8.44, 0.288, 9.012], [3.878, 3.793, 7.443], [3.545, 10.412, 9.815], [6.272, 2.712, 2.419], [10.023, 3.232, 4.332], [6.14, 10.311, 8.22], [4.217, 1.638, 3.765], [8.751, 8.913, 8.435], [0.303, 2.322, 8.665], [5.604, 5.596, 0.553], [3.808, 9.058, 6.495], [5.614, 2.987, 0.103], [0.629, 10.675, 3.556], [10.668, 9.827, 10.273], [4.569, 0.179, 1.176], [7.205, 8.081, 1.681], [1.004, 3.396, 5.954], [7.078, 0.898, 4.742], [6.366, 7.679, 7.448], [8.174, 9.999, 3.45], [4.061, 10.163, 3.613], [6.006, 8.434, 4.107], [7.938, 6.895, 4.013], [1.703, 2.061, 2.879], [3.703, 3.649, 1.615], [1.462, 7.971, 3.169], [0.5, 7.479, 11.24], [6.096, 7.929, 10.579], [9.983, 0.008, 5.194], [4.673, 6.129, 5.552], [2.008, 8.498, 8.53], [3.132, 1.625, 10.807], [9.085, 7.263, 11.14]], "Y": [[4.498, 8.584, 8.868], [11.163, 1.504, 3.702], [9.089, 10.833, 1.556], [3.799, 8.21, 4.406], [2.409, 5.167, 5.974], [1.862, 9.049, 10.617], [5.86, 9.917, 2.325], [2.818, 0.092, 2.585]]}}, "structure_relaxed_by_dft": {"cubic_cell_side_angstrom": 11.386, "positions_angstrom": {"Al": [[11.207, 10.076, 5.05], [5.06, 4.762, 4.527], [5.939, 2.013, 4.009], [3.201, 4.917, 8.742], [8.997, 10.131, 9.631], [8.251, 11.034, 4.888], [0.715, 9.33, 2.298], [4.935, 7.181, 0.343], [5.556, 3.319, 7.113], [10.427, 8.362, 11.332], [0.391, 3.689, 7.694], [10.926, 4.246, 5.337], [7.731, 8.537, 4.43], [4.178, 0.227, 10.795], [2.11, 8.851, 6.846], [7.286, 9.142, 7.537], [6.663, 0.487, 8.891], [5.491, 4.182, 1.579], [5.46, 6.227, 7.144], [7.608, 8.178, 11.359], [3.82, 3.138, 11.254], [6.367, 7.007, 2.876], [3.153, 2.95, 3.157], [0.573, 7.361, 4.566], [6.021, 1.377, 0.845]], "K": [[8.703, 3.375, 2.168], [8.65, 2.39, 6.879], [7.13, 5.269, 9.909], [2.699, 1.398, 8.132], [10.957, 0.029, 7.953], [9.822, 6.625, 2.386], [2.168, 5.959, 1.087], [0.476, 1.584, 11.156], [11.161, 6.959, 8.635], [8.63, 6.347, 6.518], [4.882, 11.243, 6.007]], "O": [[1.036, 10.117, 6.285], [10.499, 9.054, 1.614], [1.876, 7.396, 5.766], [0.24, 5.658, 4.577], [4.722, 7.646, 2.086], [5.883, 0.642, 10.472], [5.874, 5.257, 3.079], [7.107, 0.294, 1.658], [6.109, 1.82, 7.82], [10.146, 1.221, 1.901], [10.334, 4.516, 7.003], [1.557, 5.004, 8.06], [6.464, 4.803, 7.41], [3.514, 7.674, 10.86], [4.114, 6.343, 8.257], [3.195, 4.434, 10.36], [5.771, 3.312, 5.272], [3.373, 4.332, 4.185], [8.175, 9.828, 11.159], [1.773, 10.151, 1.164], [10.613, 8.438, 4.843], [7.797, 9.596, 5.888], [8.434, 0.303, 8.995], [3.866, 3.791, 7.438], [3.539, 10.388, 9.803], [6.268, 2.708, 2.413], [9.989, 3.223, 4.333], [6.141, 10.297, 8.211], [4.21, 1.636, 3.755], [8.754, 8.906, 8.417], [0.29, 2.319, 8.67], [5.662, 5.599, 0.56], [3.813, 9.029, 6.493], [5.598, 2.988, 0.101], [0.615, 10.656, 3.542], [10.66, 9.826, 10.262], [4.556, 0.181, 1.172], [7.202, 8.079, 1.677], [0.996, 3.382, 5.957], [7.056, 0.884, 4.742], [6.365, 7.664, 7.444], [8.165, 9.98, 3.454], [4.047, 10.144, 3.606], [5.997, 8.415, 4.09], [7.921, 6.867, 3.999], [1.69, 2.058, 2.875], [3.702, 3.651, 1.619], [1.453, 7.957, 3.151], [0.497, 7.456, 11.228], [6.083, 7.933, 10.553], [9.964, 0.009, 5.197], [4.666, 6.128, 5.544], [1.981, 8.49, 8.506], [3.124, 1.624, 10.784], [9.068, 7.251, 11.096]], "Y": [[4.485, 8.574, 8.843], [11.141, 1.508, 3.712], [9.062, 10.809, 1.565], [3.802, 8.188, 4.399], [2.393, 5.162, 5.974], [1.862, 9.02, 10.595], [5.845, 9.904, 2.321], [2.804, 0.095, 2.578]]}}, "run_times": ["melt and quench on the learned potential PET-MAD-S 1.6 (with VASP's single points, to correct its pressure), 6 runs (98 to 103 atoms): 5,732 to 8,057 s each on 4 vCPUs (AMD EPYC).", "r²SCAN+rVV10 relaxation in VASP, 6 runs (98 to 103 atoms): 249 to 2,153 s each on 16 vCPUs (AMD EPYC, Intel Xeon).", "r²SCAN response to a field in VASP, 4 runs (98 to 103 atoms): 1,553 to 2,829 s each on 16 vCPUs (AMD EPYC).", "r²SCAN+rVV10 force constants in VASP, 4 runs (98 to 103 atoms): 461 to 992 s each on 16 vCPUs (AMD EPYC, Intel Xeon).", "r²SCAN+rVV10 elastic constants in VASP, 6 runs (98 to 103 atoms): 548 to 1,724 s each on 16 vCPUs (AMD EPYC, Intel Xeon).", "HSE06 levels in VASP, 4 runs (98 to 103 atoms): 201 to 300 s each on 16 vCPUs (AMD EPYC).", "r²SCAN optical spectrum in VASP, 4 runs (98 to 103 atoms): 582 to 1,335 s each on 16 vCPUs (AMD EPYC)."]}